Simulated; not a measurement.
{"formula": "Fe3Pt13", "space_group": "Amm2", "property": "plasma frequency and Fermi velocity", "method": {"name": "r²SCAN", "program": "The DFT code and BoltzTraP2 26.3.1", "known_error": "In our tests on 28 metals, its plasma frequencies missed the measured ones by 13% in the median and were mostly too high, most of all in the magnets Fe and FeSn, at 1.7 and 2.6 times the measured."}, "notes": ["BoltzTraP2 interpolated the bands from 7378 irreducible k-points. The sums over the Fermi surface are at 300 K, without spin–orbit coupling. The plasma frequency is Drude's, unscreened. All electrons are taken to have one mean free path λ, which isn't calculated. Correlations that make electrons heavier are left out.", "These are the figures of the magnetic order that is given, and can change much with that order.", "The remaining notes are on the crystal's structure and ground state.", "r²SCAN puts the magnetic metals Cr, Fe and Co too low in energy beside many of their compounds, so one that has been made can seem unstable, most of all where that element is among its competing phases.", "r²SCAN can give a metal moments that are too large, or that the real one lacks, and can choose the wrong order."], "values": {"plasma_frequency_eV": 4.61, "rms_fermi_velocity_1e5_m_per_s": 3.95, "resistivity_times_mean_free_path_1e-16_ohm_m2": 11.8, "lowest_plasma_frequency_eV": 4.02, "highest_plasma_frequency_eV": 5.04, "resistivity_times_mean_free_path_along_best_axis_1e-16_ohm_m2": 9.82, "resistivity_times_mean_free_path_along_worst_axis_1e-16_ohm_m2": 15.2, "spin_polarisation_of_current_percent": 51}, "structure": {"cell": {"a": 5.512, "b": 9.117, "c": 9.503}, "sites": [["Fe", "2a", 0, 0, 0], ["Fe", "4c", 0.2467, 0, 0.2535], ["Pt", "2a", 0, 0, 0.4978], ["Pt", "2b", 0.5, 0, 0.014], ["Pt", "2b", 0.5, 0, 0.4958], ["Pt", "4c", 0.249, 0, 0.757], ["Pt", "4d", 0, 0.2441, 0.3355], ["Pt", "4e", 0.5, 0.2428, 0.3344], ["Pt", "8f", 0.2467, 0.2399, 0.0859]], "relaxed_in": "r²SCAN", "starting_structure": "a calculated one from the Alexandria database"}, "ground_state": {"method": "r²SCAN", "program": "dft", "energy_above_hull_meV_per_atom": 96, "magnetic_order": "ferromagnetic"}, "notes_on_the_results": {"notes": ["The plasma frequency is 5.04 eV along a, 4.72 along c and 4.02 along b, with a root mean square of 4.61.", "The resistivity times λ is 9.82 × 10⁻¹⁶ Ω m² along a, 11.6 along c and 15.2 along b, with a harmonic mean of 11.8.", "The mean plasma frequency is 4.00 eV for the majority spin and 2.29 eV for the minority spin, which add in squares. In these sums the two spins have 0.27 and 0.51 states per eV and atom, with root-mean-square velocities of 5.86 and 2.42 × 10⁵ m/s. With one relaxation time, the current's spin polarisation is 51%, in favour of the majority spin."]}, "run_times": {"this_property": ["r²SCAN single point with band energies, 58 runs (16 atoms, 360 k-points, spin-polarised): from 64 s (bands at 63 k-points) to 3.3 min (bands at 160 k-points) on 16 vCPUs, summing to 1.8 h.", "BoltzTraP2, band interpolation and Boltzmann transport, 5 runs (16 atoms): from 11 s (26 bands, 63 irreducible k-points) to 53 s (26 bands, 2,645 irreducible k-points) on 4 vCPUs (AMD EPYC), summing to 2.1 min.", "BoltzTraP2, band interpolation and Boltzmann transport (16 atoms, 26 bands, 7,378 irreducible k-points): 3.4 min on 32 vCPUs (AMD EPYC).", "Together these used 31 vCPU-hours."]}}